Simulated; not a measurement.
{"formula": "BiGeTe3", "space_group": "P-31m", "property": "surface energy and band edges", "of": {"face": "(0 0 0 1)", "termination": "3 Te, with Ge at 0.80 Å beneath it as cut"}, "method": {"name": "r²SCAN+rVV10 on a slab, with HSE06 for the band edges that are marked so", "program": "dft", "known_error": "In our tests on ten faces, ionisation energies were on average 0.4 eV off in HSE06 and 0.8 in r²SCAN, and up to 1.1 and 1.7 too low (MgO), and seven faces' affinities 0.3 and 0.4 eV off on average, and up to 0.9 and 1.2; the surface energy is untested."}, "notes": ["Layers, chains or molecules can stay where the learned potential left them, with forces under the limit, so the outer atoms' moves are unsure.", "The cut breaks no bond between nearest neighbours.", "The slab is bare and stoichiometric. A learned potential (PET-OMat) chose its cut and starting positions, from which r²SCAN+rVV10 relaxed it, with its middle held. A reconstruction may have been missed.", "The remaining notes are on the crystal's structure and ground state.", "Without spin–orbit coupling, the gap in r²SCAN+rVV10 of a compound of Pb, Bi or Po can be far wider than the real one, as it is in PbTe and Bi₂Te₃.", "With spin–orbit coupling a gap in r²SCAN+rVV10 is usually too narrow, so it needn't be nearer the real one than the gap without."], "caution": "Some of these results are doubtful; see the notes after them.", "structure": {"cell": {"a": 7.359, "c": 7.258}, "sites": [["Bi", "2c", "1/3", "2/3", 0], ["Ge", "2e", 0, 0, 0.1661], ["Te", "6k", 0.3349, 0, 0.277]], "relaxed_in": "r²SCAN+rVV10", "starting_structure": "a calculated one, made by putting other elements into a structure from the Materials Project or the Crystallography Open Database and relaxing it with the learned potential PET-OMat", "slab": {"atoms": 30, "thickness_A": 21.8, "surface_cell": {"a": 7.36, "b": 7.36, "gamma": 120.0}}}, "values": {"surface_energy_J_per_m2": 0.14, "cleavage_energy_meV_per_A2": 17.7, "ionisation_energy_eV": 4.98, "electron_affinity_eV": 4.5, "ionisation_energy_hse06_eV": 5.1, "electron_affinity_hse06_eV": 4.35, "gap_at_face_eV": 0.49, "tensile_surface_stress_averaged_over_directions_N_per_m": 0.1, "outer_atoms_move_out_from_slab_middle_A": {"Te": 0.01}}, "ground_state": {"method": "r²SCAN+rVV10", "program": "dft", "energy_above_hull_meV_per_atom": 0, "magnetic_order": "none"}, "notes_on_the_results": {"notes": ["The values leave out spin–orbit coupling, which takes the crystal's gap from 0.49 to 0.00 eV, and can move both band edges. If it inverts the bands, the real face may have states that cross the gap."]}, "run_times": {"this_property": ["The learned potential PET-OMat, first guess at the structure, which DFT may not use (10 atoms): 9 s on 4 vCPUs (AMD EPYC).", "The learned potential PET-OMat, screening and relaxations of candidate slabs, 3 runs (at most 128 atoms): from 74 s (1 face) to 4.8 min (14 faces) on 16 vCPUs, summing to 7.7 min.", "r²SCAN+rVV10 relaxation in a fixed cell, 10 runs (cell with vacuum): from 12 s (30 atoms, 9 k-points, 2 steps) to 5.9 min (140 atoms, 2 k-points, 9 steps) on 16 vCPUs (AMD EPYC), summing to 26 min.", "r²SCAN+rVV10 single point, 4 runs: from 12 s (10 atoms, 80 k-points) to 24 s (10 atoms, 180 k-points) on 4 vCPUs (AMD EPYC), summing to 72 s.", "r²SCAN+rVV10 single point, 12 runs: from 9 s (30 atoms, 16 k-points, cell with vacuum) to 5.1 min (140 atoms, 6 k-points, cell with vacuum) on 16 vCPUs (AMD EPYC), summing to 18 min.", "r²SCAN+rVV10 single point with band energies, 5 runs (cell with vacuum): from 15 s (30 atoms, 16 k-points, bands at 7 k-points) to 8.9 min (140 atoms, 6 k-points, bands at 9 k-points) on 16 vCPUs (AMD EPYC), summing to 21 min.", "r²SCAN+rVV10 single point with band energies (10 atoms, 4×4×4 k-mesh, bands at 1 k-point): 10 s on 4 vCPUs (AMD EPYC).", "HSE06 single point with band energies (10 atoms, 4×4×4 k-mesh, bands at 1 k-point): 37 s on 16 vCPUs (AMD EPYC).", "HSE06 single point (20 atoms, 9 k-points, cell with vacuum): 3.2 min on 16 vCPUs (AMD EPYC).", "HSE06 single point, 2 runs (40 atoms, 6 k-points, cell with vacuum): 1.9 to 2.4 h each on 32 vCPUs (AMD EPYC).", "Together these used 158 vCPU-hours.", "These runs were for 5 cuts of its faces together."]}}